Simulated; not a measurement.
{"formula": "Na2ThUN4", "space_group": "P2/m", "property": "electric field gradients and quadrupole couplings", "method": {"name": "r²SCAN", "program": "dft", "known_error": "In our tests on 74 crystals, 83 quadrupole couplings of various elements lay typically 10% from the measured ones, and within 25% four times in five, though small ones can be far off."}, "notes": ["The gradients are for atoms at rest. Vzz is the tensor's principal value of largest size. A coupling is the size of eQVzz/h, for the isotope's tabulated quadrupole moment Q (Stone, IAEA, INDC(NDS)-0833, 2021). A site's number counts its element's sites in the structure's order. The gradients are calculated with harder PAW data than usual, which can change the gradients at elements other than U by about a tenth.", "Spin–orbit coupling is left out, which can move the gradients at and beside Th and U. In our tests it moved some heavy elements' by next to nothing, and Bi's in Bi₂Se₃ by over half.", "The remaining notes are on the crystal's structure and ground state.", "In our tests against measurement, r²SCAN bound U₂N₃ too strongly, by 0.12 to 0.15 eV per atom, though it had UN's formation energy right.", "The gap in r²SCAN is typically 20 to 30% too narrow, by our tests.", "With spin–orbit coupling a gap in r²SCAN is usually too narrow, so it needn't be nearer the real one than the gap without."], "caution": "Some of these results are doubtful; see the notes after them.", "structure": {"cell": {"a": 5.995, "b": 3.605, "c": 6.207, "beta": 110.2}, "sites": [["Na", "1a", 0, 0, 0], ["Na", "1f", 0, 0.5, 0.5], ["Th", "1e", 0.5, 0.5, 0], ["U", "1g", 0.5, 0, 0.5], ["N", "2m", 0.3174, 0, 0.7366], ["N", "2n", 0.3122, 0.5, 0.2887]], "relaxed_in": "r²SCAN", "starting_structure": "a calculated one from the Alexandria database"}, "values": {"sites": {"Na1": {"Vzz_1e21_V_per_m2": -0.73, "asymmetry": 0.87, "isotope": "23Na", "quadrupole_coupling_size_MHz": 1.83, "highest_NQR_line_MHz": 1.03}, "Na2": {"Vzz_1e21_V_per_m2": -0.99, "asymmetry": 0.61, "isotope": "23Na", "quadrupole_coupling_size_MHz": 2.48, "highest_NQR_line_MHz": 1.32}, "Th": {"Vzz_1e21_V_per_m2": 76.6, "asymmetry": 0.49, "isotope": "229Th", "quadrupole_coupling_size_MHz": 5760, "highest_NQR_line_MHz": 1657}, "U": {"Vzz_1e21_V_per_m2": 69.6, "asymmetry": 0.4, "Vzz_axis": "at 66° to its shortest bond (to N)"}, "N1": {"Vzz_1e21_V_per_m2": 2.1, "asymmetry": 0.46, "isotope": "14N", "quadrupole_coupling_size_MHz": 1.04, "highest_NQR_line_MHz": 0.896}, "N2": {"Vzz_1e21_V_per_m2": 2.01, "asymmetry": 0.97, "isotope": "14N", "quadrupole_coupling_size_MHz": 0.995, "highest_NQR_line_MHz": 0.986}}}, "ground_state": {"method": "r²SCAN", "program": "dft", "energy_above_hull_meV_per_atom": 0, "magnetic_order": "none"}, "notes_on_the_results": {"notes": ["Where the asymmetry is near 1, Vzz's sign and axis say little."]}, "run_times": {"this_property": ["r²SCAN single point with electric field gradients (8 atoms, 300 k-points, 800 eV cutoff): 68 s on 4 vCPUs (Intel Xeon)."]}}